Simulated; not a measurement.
{"formula": "TlMnNpS4", "space_group": "P2_1/m", "property": "magnetic ground state among collinear orders", "method": {"name": "r²SCAN", "program": "dft", "known_error": "On compounds of Ce, Yb and the actinides in our tests, it told rightly whether a magnet has a net moment or is an antiferromagnet in 29 of 41, and gave moments to 30 of 43 that have no magnetic order."}, "notes": ["The moments are spins alone, and a site's is that within a sphere whose radius is about 0.4 of its atom's shortest bond.", "A label such as S1 counts that element's sites, in the structure's order.", "The values with spin–orbit coupling rest on a further run, with no atom moved and the spins started along c. All the others leave it out. A small change in an actinide's spin doesn't show that the coupling matters little.", "The polarisation is averaged over about 0.1 eV.", "A partly filled 5f shell has several states in r²SCAN, and a calculation can end in one that is up to 0.1 eV per atom above the lowest, with another gap and another ranking of the magnetic orders.", "The moments on neptunium are the spins alone, without the orbital moment, which opposes the spin and is usually as large or larger. The real moments on neptunium, and their order, may be quite different, or they may vanish.", "r²SCAN can give a metal moments that are too large, or that the real one lacks, and can choose the wrong order."], "caution": "Some of these results are doubtful; see the notes after them.", "structure": {"cell": {"a": 6.499, "b": 6.242, "c": 8.928, "beta": 109.41}, "sites": [["Tl", "2e", 0.2153, 0.25, 0.4384], ["Mn", "2e", 0.7213, 0.25, 0.8201], ["Np", "2e", 0.2641, 0.25, 0.9486], ["S", "2e", 0.9314, 0.25, 0.6655], ["S", "2e", 0.931, 0.25, 0.0763], ["S", "4f", 0.4772, 0.5085, 0.7902]], "relaxed_in": "r²SCAN", "starting_structure": "a calculated one from the Alexandria database"}, "values": {"magnetic_order": "ferromagnetic", "kind_of_order_is_decided_in_this_method": false, "net_moment_μB_per_formula_unit": 7.0, "magnetisation_T": 0.48, "site_moments_μB": {"Mn": 3.25, "Np": 3.29, "S1": -0.05, "S2": -0.06, "S3": -0.11}, "spin_polarisation_at_fermi_level_percent": 100, "whole_band_gap_of_the_insulating_spin_eV": 2.24, "with_spin_orbit": {"sizes_of_spin_moments_μB": {"Mn": 3.27, "Np": 3.11}, "net_spin_moment_μB_per_formula_unit": 6.88}, "without_it_on_the_same_k_points": {"sizes_of_spin_moments_μB": {"Mn": 3.25, "Np": 3.29}, "net_spin_moment_μB_per_formula_unit": 7.0}, "list_of_orders": [{"order": "parallel spins", "energy_meV_per_magnetic_atom": 0}, {"order": "spins opposed in none of the Mn–Np pairs at 3.33 Å, none at 3.52 Å, none at 3.73 Å, none of the Np–Np pairs at 6.24 Å, all of the Mn–Mn pairs at 6.30 Å and all of the Mn–Np pairs at 7.35 Å", "energy_meV_per_magnetic_atom": 2.4}, {"order": "spins opposed in none of the Mn–Np pairs at 3.33 Å, none at 3.52 Å, half at 3.73 Å, all of the Np–Np pairs at 6.24 Å, half of the Mn–Mn pairs at 6.30 Å and all of the Mn–Np pairs at 7.35 Å", "energy_meV_per_magnetic_atom": 63}, {"order": "spins opposed in all of the Mn–Np pairs at 3.33 Å, none at 3.52 Å, half at 3.73 Å, all of the Np–Np pairs at 6.24 Å, half of the Mn–Mn pairs at 6.30 Å and all of the Mn–Np pairs at 7.35 Å", "energy_meV_per_magnetic_atom": 105}, {"order": "Mn opposed to Np (spins opposed in all of the Mn–Np pairs at 3.33 Å, all at 3.52 Å, all at 3.73 Å, none of the Np–Np pairs at 6.24 Å, none of the Mn–Mn pairs at 6.30 Å and all of the Mn–Np pairs at 7.35 Å)", "energy_meV_per_magnetic_atom": 136}]}, "ground_state": {"method": "r²SCAN", "program": "dft", "energy_above_hull_meV_per_atom": 99}, "notes_on_the_results": {"notes": ["By their coarse meshes of k-points, the list's energies can be several meV off.", "The magnetic order is undecided, since the lowest states are too close to rank with confidence. One of them has opposed spins and no net moment, and the values are for another.", "This is the lowest state found from 24 collinear starts. The list's distances and energies, per Mn or Np atom, are from rougher runs with fewer k-points, on the structure relaxed from parallel spins. With the two compared states relaxed and with the full k-points, the best other state lies 2.2 meV per Mn or Np atom higher. The list leaves out further states, from +63 up.", "It is a half-metal, with its gap in the minority spin. r²SCAN puts the filled 5f levels of neptunium too high and the empty ones too low, which can close a gap, and then makes its magnetic order and spin polarisation unreliable.", "The ground state's bands, in r²SCAN, touch or overlap only slightly, and that functional can close a real gap."]}}